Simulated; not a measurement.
{"material": "Mo₂N on ZnO(000-1)", "family": "contacts to zinc oxide and gallium oxide", "design": {"semiconductor": "ZnO", "face": "(000-1)", "contact": "Mo2N"}, "name": "Mo₂N on ZnO(000-1)", "semiconductor": "ZnO", "semiconductor_face": "(000-1)", "contact": "Mo2N", "contact_structure": "relaxed from COD 1541975", "contact_space_group": "I4_1/amd", "spin": "none, so any magnetic order is left out", "terminating_element": null, "segregated_element": null, "method": "Periodic cells of alternating semiconductor and contact, each with two interfaces and its own orientation of the contact, which takes the strain. The learned potential PET-MAD chose each cell's endings and arrangement. Our DFT code then relaxed all but the semiconductor's middle in r²SCAN (PAW, 480 eV). A barrier joins r²SCAN's Fermi level to the bulk's HSE06 band edges through the electrostatic potential in that middle, with spin–orbit coupling in the valence edge. It is the named face's, and the interface energy is the mean of that face's and the opposite one's. The interface energy is against the bulk semiconductor and the strained contact, whose strain energy is the learned potential's, at the chemical potentials given, which are in the middle of any range that is left free, and against the pure element for any added atoms. That with no reservoir has each cell at the potentials that favour it least, of those that the two crystals allow. A relaxation has settled once its forces are under 0.12 eV/Å and the next step promises under 0.03 eV, or once they are under 0.35 eV/Å and two steps have gained under 0.03 eV.", "check_against_measurements": {"summary": "This method failed its comparison with measurements on such contacts. Against published electron barriers of 28 contacts on ZnO and β-Ga₂O₃, it was 0.57 eV off (root mean square), and 0.28 eV too low on average. The difference between two contacts was 0.75 eV off, which is worse than the 0.25 eV of predicting none, as it makes barriers vary with the metal far more than measured ones do. Compounds and interface energies are unchecked. That comparison came before the search was made to favour stoichiometric faces, and a rerun of most of its cases was still worse than predicting none. The calculated gaps of ZnO and β-Ga₂O₃ are only 2.50 and 4.19 eV, against a measured 3.35 (as quoted in Allen's thesis, University of Canterbury, 2008) and 4.88 (as quoted by Mock et al., Physical Review B 96, 245205, 2017), so hole barriers are probably too low. So these values are this method's, and aren't known to be a real contact's.", "properties": {}}, "notes": ["on this polar face the barrier is rough, as the potential's slope in the semiconductor's middle is followed in a straight line to the face", "every interface is clean and at 0 K; the search lets the outer 3 to 4 Å of each crystal mix, which for a reactive metal can take up most or all of the contact, as that may be only 11 Å thick", "the search is short and can miss the lowest arrangement, and the barriers have no image lowering or band bending", "the k-mesh is shifted to leave out the zone's centre, so states at a band's very edge aren't sampled; a negative barrier means that the Fermi level lies in the band, and its size is rough", "VASP supplied the band edges' small steps from the k-mesh to the true extrema, and the spin–orbit shift", "in choosing the cells, any more or less O than a stoichiometric face has was priced at whichever end of the semiconductor's range of chemical potentials favours it least", "the search could add or remove outer atoms, so the element that meets the contact needn't be the one that usually ends this face"], "caution": "Some of these results are doubtful; see the notes after them.", "electron_barrier_eV": -0.07, "hole_barrier_eV": 2.57, "hse06_band_gap_eV": 2.5, "interface_energy_J_per_m2": 0.41, "interface_energy_with_no_reservoir_J_per_m2": 1.52, "values_are": "means over the cells", "cells_without_a_result": 0, "barrier_standard_error_eV": 0.2, "barrier_standard_error_is": "from these cells' scatter", "chemical_potentials_against_the_elements_eV": {"Zn": -1.64, "O": -1.64, "Mo": -0.24, "N": -0.48}, "cells": [{"contact_face": "(112)", "contact_strains_percent": [-2.3, -6.8], "area_angstrom2": 54.5, "formula": "Mo46N21O55Zn48", "electron_barrier_eV": -0.27, "hole_barrier_eV": 2.77, "interface_energy_J_per_m2": -0.42, "rough_electron_barrier_at_the_opposite_face_eV": 0.41, "k_mesh": [6, 4, 1], "largest_force_eV_per_angstrom": 0.096, "relaxation_settled": true, "thickest_mixed_layer_angstrom": 0.1, "contact_atoms": 67, "contact_atoms_over_3.6_angstrom_from_the_semiconductors": 45, "structure_from_the_learned_potential": {"lattice_angstrom": [[4.858, 2.805, 0.0], [-4.858, 8.415, 0.0], [0.476, -1.855, 36.702]], "species": ["Mo", "Mo", "Mo", "Mo", "Mo", "Mo", "Mo", "Mo", "N", "N", "N", "N", "Mo", "Mo", "Mo", "Mo", "Mo", "Mo", "Mo", "Mo", "O", "O", "O", "O", "O", "O", "O", "N", "Zn", "Zn", "Zn", "Zn", "Zn", "Zn", "O", "O", "O", "O", "O", "O", "Zn", "Zn", "Zn", "Zn", "Zn", "Zn", "O", "O", "O", "O", "O", "O", "Zn", "Zn", "Zn", "Zn", "Zn", "Zn", "O", "O", "O", "O", "O", "O", "Zn", "Zn", "Zn", "Zn", "Zn", "Zn", "O", "O", "O", "O", "O", "O", "Zn", "Zn", "Zn", "Zn", "Zn", "Zn", "O", "O", "O", "O", "O", "O", "Zn", "Zn", "Zn", "Zn", "Zn", "Zn", "O", "O", "O", "O", "O", "O", "Zn", "Zn", "Zn", "Zn", "Zn", "Zn", "O", "O", "O", "O", "O", "O", "Zn", "Zn", "Zn", "Zn", "Zn", "Zn", "O", "O", "O", "O", "O", "O", "Mo", "Mo", "N", "Mo", "Mo", "N", "Mo", "Mo", "N", "N", "Mo", "Mo", "Mo", "Mo", "Mo", "Mo", "Mo", "Mo", "N", "N", "N", "N", "Mo", "Mo", "Mo", "Mo", "Mo", "Mo", "Mo", "Mo", "N", "N", "N", "N", "Mo", "Mo", "Mo", "Mo", "Mo", "Mo", "Mo", "Mo", "N", "N", "N", "N"], "cartesian_positions_angstrom": [[0.715, 3.283, -14.095], [0.733, 0.52, -14.076], [-1.75, 4.781, -14.041], [-1.723, 7.503, -14.066], [0.754, 8.939, -13.966], [3.103, 4.771, -13.872], [0.696, 6.212, -13.872], [3.087, 2.055, -13.833], [-0.015, 1.877, -12.631], [-0.071, 4.645, -12.644], [-2.519, 8.88, -12.641], [-2.452, 6.112, -12.598], [3.97, 3.308, -11.395], [1.523, 7.548, -11.387], [1.556, 4.748, -11.393], [-0.932, 3.275, -11.365], [-0.817, 6.129, -11.354], [-0.931, 8.922, -11.349], [1.592, 1.929, -11.326], [-3.328, 7.53, -11.321], [2.415, 3.373, -10.104], [-0.049, 7.517, -10.098], [-0.091, 10.267, -10.095], [2.296, 6.142, -10.108], [-0.085, 4.666, -10.087], [-0.088, 1.954, -10.072], [-2.438, 6.165, -10.064], [-2.56, 8.954, -10.068], [-3.2, 9.34, -8.19], [1.617, 6.546, -8.089], [-1.648, 6.55, -8.118], [0.008, 3.75, -8.14], [3.235, 3.744, -8.119], [-0.014, 9.387, -8.086], [-1.605, 2.808, -7.525], [1.606, 2.793, -7.528], [-0.013, 5.634, -7.519], [0.016, 0.051, -7.518], [1.585, 8.411, -7.508], [-1.582, 8.398, -7.482], [-3.247, 5.611, -5.512], [-1.614, 8.415, -5.505], [-1.613, 2.805, -5.524], [-0.004, 5.613, -5.523], [0.006, 0.019, -5.524], [1.617, 2.802, -5.536], [0.002, 9.367, -4.914], [1.626, 0.941, -4.911], [1.621, 6.543, -4.92], [-1.623, 6.541, -4.912], [3.234, 3.742, -4.921], [0.002, 3.744, -4.92], [0.0, 9.35, -2.929], [1.619, 0.935, -2.929], [1.619, 6.545, -2.929], [-1.619, 6.545, -2.929], [3.239, 3.74, -2.929], [0.0, 3.74, -2.929], [-3.239, 5.61, -2.296], [-1.619, 8.415, -2.296], [-1.619, 2.805, -2.296], [0.0, 5.61, -2.296], [0.0, 0.0, -2.296], [1.619, 2.805, -2.296], [-3.239, 5.61, -0.316], [-1.619, 8.415, -0.316], [-1.619, 2.805, -0.316], [0.0, 5.61, -0.316], [0.0, 0.0, -0.316], [1.619, 2.805, -0.316], [0.0, 9.35, 0.316], [1.619, 0.935, 0.316], [1.619, 6.545, 0.316], [-1.619, 6.545, 0.316], [3.239, 3.74, 0.316], [0.0, 3.74, 0.316], [0.0, 9.35, 2.296], [1.619, 0.935, 2.296], [1.619, 6.545, 2.296], [-1.619, 6.545, 2.296], [3.239, 3.74, 2.296], [0.0, 3.74, 2.296], [-3.239, 5.61, 2.929], [-1.619, 8.415, 2.929], [-1.619, 2.805, 2.929], [0.0, 5.61, 2.929], [0.0, 0.0, 2.929], [1.619, 2.805, 2.929], [-3.246, 5.606, 4.897], [-1.619, 8.41, 4.892], [-1.623, 2.802, 4.894], [-0.002, 5.612, 4.886], [0.001, -0.01, 4.888], [1.622, 2.798, 4.891], [-0.007, 9.347, 5.564], [1.617, 0.928, 5.55], [1.616, 6.541, 5.554], [-1.622, 6.541, 5.549], [3.244, 3.733, 5.544], [0.003, 3.742, 5.533], [0.017, 3.766, 7.479], [-1.625, 6.53, 7.501], [-3.246, 9.322, 7.5], [3.27, 3.719, 7.494], [1.601, 6.535, 7.512], [-0.026, 9.348, 7.523], [-1.599, 2.8, 8.11], [1.605, 8.411, 8.151], [1.628, 2.799, 8.13], [-1.636, 8.394, 8.192], [-0.013, 5.609, 8.206], [-4.851, 8.407, 8.224], [-1.539, 2.833, 10.031], [1.635, 2.754, 10.054], [1.573, 8.423, 10.095], [-1.672, 8.332, 10.148], [-0.053, 5.644, 10.177], [-4.785, 8.386, 10.195], [1.665, 6.525, 10.649], [3.254, 3.743, 10.733], [-0.06, 9.313, 10.761], [0.06, 3.75, 10.781], [1.642, 0.971, 10.849], [-1.702, 6.473, 10.871], [2.806, 4.072, 12.657], [1.996, 6.438, 12.699], [0.124, 7.207, 12.822], [0.168, 3.313, 12.832], [-0.192, 9.149, 12.866], [-3.565, 7.675, 12.974], [-2.763, 9.483, 12.994], [-1.812, 6.713, 13.066], [-1.3, 4.634, 13.46], [-0.399, 1.628, 13.723], [0.726, 7.246, 14.811], [3.502, 3.0, 14.992], [1.027, 4.533, 14.991], [-1.407, 3.117, 15.043], [-3.746, 7.28, 15.084], [-1.484, 8.684, 15.322], [0.979, 1.735, 15.285], [-1.485, 5.714, 15.365], [2.652, 1.82, 16.49], [0.253, 5.994, 16.411], [0.278, 8.684, 16.366], [2.596, 4.46, 16.27], [-0.499, 4.369, 17.553], [-2.963, 8.618, 17.632], [-0.591, 1.688, 17.583], [-3.026, 5.937, 17.705], [-0.528, 10.042, 17.735], [1.907, 5.844, 17.702], [-0.554, 7.339, 17.801], [1.831, 3.163, 17.81], [-3.79, 7.352, 19.058], [-1.32, 3.104, 18.993], [-1.328, 5.752, 18.889], [1.013, 1.607, 18.919], [2.753, 4.286, 20.02], [0.31, 8.526, 20.104], [-2.111, 9.975, 20.122], [0.295, 5.821, 20.162], [-2.104, 7.16, 20.285], [0.288, 3.008, 20.323], [-2.116, 4.478, 20.361], [-4.572, 8.721, 20.407], [-0.454, 7.217, 21.551], [2.012, 2.974, 21.492], [1.976, 5.648, 21.389], [-0.498, 9.913, 21.452]]}, "structure_relaxed_in_r2scan": {"lattice_angstrom": [[4.858, 2.805, 0.0], [-4.858, 8.415, 0.0], [0.583, -1.844, 36.709]], "species": ["Mo", "Mo", "Mo", "Mo", "Mo", "Mo", "Mo", "Mo", "N", "N", "N", "N", "Mo", "Mo", "Mo", "Mo", "Mo", "Mo", "Mo", "Mo", "O", "O", "O", "O", "O", "O", "O", "N", "Zn", "Zn", "Zn", "Zn", "Zn", "Zn", "O", "O", "O", "O", "O", "O", "Zn", "Zn", "Zn", "Zn", "Zn", "Zn", "O", "O", "O", "O", "O", "O", "Zn", "Zn", "Zn", "Zn", "Zn", "Zn", "O", "O", "O", "O", "O", "O", "Zn", "Zn", "Zn", "Zn", "Zn", "Zn", "O", "O", "O", "O", "O", "O", "Zn", "Zn", "Zn", "Zn", "Zn", "Zn", "O", "O", "O", "O", "O", "O", "Zn", "Zn", "Zn", "Zn", "Zn", "Zn", "O", "O", "O", "O", "O", "O", "Zn", "Zn", "Zn", "Zn", "Zn", "Zn", "O", "O", "O", "O", "O", "O", "Zn", "Zn", "Zn", "Zn", "Zn", "Zn", "O", "O", "O", "O", "O", "O", "Mo", "Mo", "N", "Mo", "Mo", "N", "Mo", "Mo", "N", "N", "Mo", "Mo", "Mo", "Mo", "Mo", "Mo", "Mo", "Mo", "N", "N", "N", "N", "Mo", "Mo", "Mo", "Mo", "Mo", "Mo", "Mo", "Mo", "N", "N", "N", "N", "Mo", "Mo", "Mo", "Mo", "Mo", "Mo", "Mo", "Mo", "N", "N", "N", "N"], "cartesian_positions_angstrom": [[0.687, 3.345, -14.104], [0.713, 0.54, -14.12], [-1.745, 4.776, -14.065], [-1.742, 7.559, -14.07], [0.706, 8.977, -13.92], [3.092, 4.803, -13.877], [0.687, 6.202, -13.874], [3.102, 2.014, -13.859], [-0.024, 1.861, -12.649], [-0.097, 4.641, -12.636], [-2.555, 8.889, -12.626], [-2.434, 6.118, -12.612], [3.978, 3.261, -11.432], [1.53, 7.546, -11.416], [1.529, 4.728, -11.406], [-0.914, 3.241, -11.359], [-0.816, 6.089, -11.333], [-0.934, 8.928, -11.372], [1.58, 1.893, -11.324], [-3.31, 7.51, -11.311], [2.432, 3.36, -10.121], [-0.032, 7.518, -10.104], [-0.098, 10.25, -10.079], [2.28, 6.126, -10.115], [-0.104, 4.62, -10.054], [-0.098, 1.918, -10.049], [-2.42, 6.151, -10.04], [-2.569, 8.915, -10.065], [-3.197, 9.324, -8.207], [1.615, 6.541, -8.149], [-1.652, 6.544, -8.138], [0.007, 3.744, -8.158], [3.243, 3.743, -8.182], [-0.014, 9.38, -8.14], [-1.61, 2.802, -7.528], [1.613, 2.789, -7.535], [-0.01, 5.632, -7.514], [0.01, 0.042, -7.513], [1.579, 8.4, -7.506], [-1.571, 8.388, -7.476], [-3.248, 5.607, -5.532], [-1.609, 8.413, -5.516], [-1.613, 2.802, -5.546], [-0.0, 5.613, -5.539], [0.005, 0.017, -5.543], [1.622, 2.801, -5.558], [0.006, 9.366, -4.897], [1.627, 0.94, -4.9], [1.624, 6.541, -4.905], [-1.623, 6.536, -4.899], [3.235, 3.741, -4.906], [0.004, 3.74, -4.909], [0.0, 9.35, -2.929], [1.619, 0.935, -2.929], [1.619, 6.545, -2.929], [-1.619, 6.545, -2.929], [3.239, 3.74, -2.929], [0.0, 3.74, -2.929], [-3.239, 5.61, -2.296], [-1.619, 8.415, -2.296], [-1.619, 2.805, -2.296], [0.0, 5.61, -2.296], [0.0, 0.0, -2.296], [1.619, 2.805, -2.296], [-3.239, 5.61, -0.316], [-1.619, 8.415, -0.316], [-1.619, 2.805, -0.316], [0.0, 5.61, -0.316], [0.0, 0.0, -0.316], [1.619, 2.805, -0.316], [0.0, 9.35, 0.316], [1.619, 0.935, 0.316], [1.619, 6.545, 0.316], [-1.619, 6.545, 0.316], [3.239, 3.74, 0.316], [0.0, 3.74, 0.316], [0.0, 9.35, 2.296], [1.619, 0.935, 2.296], [1.619, 6.545, 2.296], [-1.619, 6.545, 2.296], [3.239, 3.74, 2.296], [0.0, 3.74, 2.296], [-3.239, 5.61, 2.929], [-1.619, 8.415, 2.929], [-1.619, 2.805, 2.929], [0.0, 5.61, 2.929], [0.0, 0.0, 2.929], [1.619, 2.805, 2.929], [-3.248, 5.609, 4.904], [-1.626, 8.416, 4.899], [-1.62, 2.805, 4.904], [-0.002, 5.614, 4.897], [0.001, -0.002, 4.9], [1.622, 2.803, 4.9], [-0.01, 9.35, 5.544], [1.616, 0.936, 5.548], [1.617, 6.543, 5.54], [-1.624, 6.546, 5.532], [3.241, 3.738, 5.54], [0.004, 3.744, 5.53], [0.016, 3.76, 7.496], [-1.634, 6.545, 7.5], [-3.25, 9.343, 7.52], [3.251, 3.728, 7.509], [1.609, 6.539, 7.514], [-0.039, 9.346, 7.518], [-1.603, 2.806, 8.105], [1.596, 8.418, 8.116], [1.621, 2.808, 8.146], [-1.644, 8.4, 8.173], [-0.017, 5.619, 8.16], [-4.859, 8.405, 8.177], [-1.552, 2.83, 10.056], [1.645, 2.792, 10.114], [1.563, 8.44, 10.077], [-1.691, 8.349, 10.165], [-0.056, 5.671, 10.143], [-4.816, 8.377, 10.161], [1.65, 6.549, 10.608], [3.278, 3.752, 10.691], [-0.071, 9.312, 10.722], [0.038, 3.794, 10.733], [1.605, 0.963, 10.778], [-1.704, 6.483, 10.804], [2.857, 4.1, 12.682], [1.983, 6.434, 12.672], [0.105, 7.198, 12.813], [0.242, 3.38, 12.79], [-0.231, 9.15, 12.863], [-3.615, 7.677, 12.918], [-2.831, 9.473, 12.952], [-1.828, 6.758, 13.045], [-1.327, 4.639, 13.389], [-0.26, 1.677, 13.68], [0.798, 7.284, 14.78], [3.569, 3.001, 14.944], [1.11, 4.562, 15.029], [-1.316, 3.134, 15.014], [-3.684, 7.311, 15.016], [-1.427, 8.717, 15.351], [1.03, 1.748, 15.274], [-1.439, 5.713, 15.324], [2.729, 1.888, 16.487], [0.324, 6.016, 16.345], [0.344, 8.741, 16.346], [2.728, 4.469, 16.271], [-0.454, 4.456, 17.6], [-2.933, 8.672, 17.613], [-0.528, 1.741, 17.621], [-2.944, 5.97, 17.631], [-0.497, 10.103, 17.75], [1.967, 5.909, 17.706], [-0.485, 7.343, 17.766], [1.905, 3.206, 17.834], [-3.707, 7.358, 19.031], [-1.276, 3.156, 19.008], [-1.283, 5.848, 18.944], [1.1, 1.67, 18.959], [2.836, 4.345, 20.058], [0.404, 8.57, 20.081], [-2.005, 9.955, 20.089], [0.426, 5.788, 20.115], [-2.048, 7.262, 20.313], [0.346, 3.082, 20.351], [-2.045, 4.528, 20.381], [-4.498, 8.728, 20.382], [-0.332, 7.187, 21.502], [2.099, 2.969, 21.46], [2.049, 5.706, 21.44], [-0.416, 9.939, 21.47]]}}, {"contact_face": "(100)", "contact_strains_percent": [0.7, -6.3], "area_angstrom2": 63.6, "formula": "Mo54N30O64Zn63", "electron_barrier_eV": 0.12, "hole_barrier_eV": 2.38, "interface_energy_J_per_m2": 1.24, "rough_electron_barrier_at_the_opposite_face_eV": -0.69, "k_mesh": [4, 4, 1], "largest_force_eV_per_angstrom": 0.293, "relaxation_settled": true, "thickest_mixed_layer_angstrom": 0.0, "contact_atoms": 84, "contact_atoms_over_3.6_angstrom_from_the_semiconductors": 58, "structure_from_the_learned_potential": {"lattice_angstrom": [[6.478, 5.61, 0.0], [-8.097, 2.805, 0.0], [-0.46, 2.729, 39.53]], "species": ["N", "N", "Mo", "Mo", "N", "Mo", "Mo", "N", "Mo", "Mo", "Mo", "Mo", "Mo", "Mo", "N", "Mo", "Mo", "Mo", "Mo", "N", "N", "N", "N", "Mo", "O", "Zn", "O", "O", "Zn", "O", "Zn", "Zn", "Zn", "O", "Zn", "Zn", "O", "O", "O", "O", "O", "Zn", "Zn", "O", "Zn", "Zn", "O", "O", "O", "O", "Zn", "Zn", "Zn", "Zn", "Zn", "Zn", "Zn", "Zn", "Zn", "Zn", "O", "O", "O", "O", "O", "O", "O", "Zn", "Zn", "Zn", "Zn", "Zn", "Zn", "Zn", "O", "O", "O", "O", "O", "O", "O", "Zn", "Zn", "Zn", "Zn", "Zn", "Zn", "Zn", "O", "O", "O", "O", "O", "O", "O", "Zn", "Zn", "Zn", "Zn", "Zn", "Zn", "Zn", "O", "O", "O", "O", "O", "O", "O", "Zn", "Zn", "Zn", "Zn", "Zn", "Zn", "Zn", "O", "O", "O", "O", "O", "O", "O", "Zn", "Zn", "Zn", "Zn", "Zn", "Zn", "Zn", "O", "O", "O", "O", "O", "O", "O", "Zn", "Zn", "Zn", "Zn", "Zn", "Zn", "Zn", "O", "O", "O", "O", "O", "O", "O", "N", "N", "Mo", "Mo", "Mo", "N", "N", "Mo", "Mo", "Mo", "Mo", "N", "Mo", "Mo", "Mo", "Mo", "Mo", "Mo", "Mo", "N", "N", "N", "N", "Mo", "N", "N", "Mo", "Mo", "N", "N", "Mo", "Mo", "Mo", "Mo", "Mo", "Mo", "N", "N", "Mo", "Mo", "N", "N", "Mo", "Mo", "Mo", "Mo", "Mo", "Mo", "N", "N", "Mo", "Mo", "N", "N", "Mo", "Mo", "Mo", "Mo", "Mo", "Mo"], "cartesian_positions_angstrom": [[-5.92, 3.74, -15.916], [-0.667, 0.888, -15.857], [-0.903, 7.807, -15.839], [-4.197, 4.98, -15.822], [-2.731, 6.617, -15.796], [4.015, 5.331, -15.83], [0.809, 2.423, -15.853], [2.564, 3.692, -15.742], [1.227, 5.204, -15.679], [-4.621, 2.21, -15.665], [-1.959, 2.438, -15.617], [-1.444, 5.056, -15.61], [-2.751, 6.757, -13.764], [-3.373, 0.838, -13.683], [1.118, 2.238, -13.777], [0.103, 6.69, -13.609], [2.854, 3.629, -13.59], [-3.184, 3.846, -13.577], [-0.354, 3.597, -13.608], [1.329, 5.079, -13.601], [-1.86, 2.171, -13.509], [-4.756, 2.469, -13.526], [-1.53, 5.236, -13.389], [-6.233, 3.58, -12.88], [-1.411, 7.892, -12.697], [-3.396, 5.567, -11.15], [-0.018, 3.561, -11.408], [-3.265, 3.592, -11.326], [3.288, 5.222, -11.174], [-6.451, 3.57, -10.822], [-1.683, 8.099, -10.727], [-0.037, 5.405, -10.817], [-1.634, 2.565, -10.846], [1.65, 6.249, -10.327], [-4.684, 2.613, -10.419], [1.803, 2.842, -11.119], [3.236, 3.525, -10.015], [-1.684, 0.623, -10.392], [-1.684, 6.217, -10.193], [-1.564, 2.831, -8.903], [-4.766, 2.756, -8.311], [1.642, 6.328, -8.291], [3.235, 3.636, -8.088], [1.555, 2.731, -7.505], [-1.647, 0.89, -8.367], [-1.663, 6.393, -8.193], [0.009, 5.527, -7.57], [-8.103, 2.737, -7.671], [-3.249, 5.49, -7.484], [3.288, 5.561, -7.568], [-6.431, 3.67, -7.998], [-3.003, 3.528, -7.741], [-0.237, 3.554, -7.688], [-4.843, 2.784, -5.304], [-3.23, 5.633, -5.505], [-1.646, 2.818, -5.702], [-0.019, 5.606, -5.551], [-0.058, 0.008, -5.618], [1.619, 2.814, -5.48], [3.279, 5.625, -5.575], [-6.494, 3.71, -4.983], [3.237, 3.759, -4.928], [-3.261, 3.76, -4.88], [-1.61, 6.574, -4.938], [-1.612, 0.96, -4.917], [-0.002, 3.745, -4.902], [1.625, 6.521, -4.957], [-6.478, 3.74, -2.929], [3.239, 3.74, -2.929], [-3.239, 3.74, -2.929], [-1.619, 6.545, -2.929], [-1.619, 0.935, -2.929], [0.0, 3.74, -2.929], [1.619, 6.545, -2.929], [-4.858, 2.805, -2.296], [-3.239, 5.61, -2.296], [-1.619, 2.805, -2.296], [0.0, 5.61, -2.296], [0.0, 0.0, -2.296], [1.619, 2.805, -2.296], [3.239, 5.61, -2.296], [-4.858, 2.805, -0.316], [-3.239, 5.61, -0.316], [-1.619, 2.805, -0.316], [0.0, 5.61, -0.316], [0.0, 0.0, -0.316], [1.619, 2.805, -0.316], [3.239, 5.61, -0.316], [-6.478, 3.74, 0.316], [3.239, 3.74, 0.316], [-3.239, 3.74, 0.316], [-1.619, 6.545, 0.316], [-1.619, 0.935, 0.316], [0.0, 3.74, 0.316], [1.619, 6.545, 0.316], [-6.478, 3.74, 2.296], [3.239, 3.74, 2.296], [-3.239, 3.74, 2.296], [-1.619, 6.545, 2.296], [-1.619, 0.935, 2.296], [0.0, 3.74, 2.296], [1.619, 6.545, 2.296], [-4.858, 2.805, 2.929], [-3.239, 5.61, 2.929], [-1.619, 2.805, 2.929], [0.0, 5.61, 2.929], [0.0, 0.0, 2.929], [1.619, 2.805, 2.929], [3.239, 5.61, 2.929], [-4.869, 2.811, 4.898], [-3.241, 5.606, 4.902], [-1.628, 2.812, 4.895], [-0.003, 5.595, 4.897], [0.014, -0.001, 4.9], [1.618, 2.799, 4.896], [3.242, 5.59, 4.898], [-6.477, 3.749, 5.581], [3.234, 3.725, 5.564], [-3.248, 3.736, 5.555], [-1.617, 6.541, 5.534], [-1.617, 0.937, 5.511], [0.0, 3.727, 5.556], [1.621, 6.543, 5.509], [1.629, 6.544, 7.457], [-1.61, 0.955, 7.459], [-1.605, 6.538, 7.495], [-3.274, 3.723, 7.517], [0.014, 3.707, 7.515], [3.23, 3.691, 7.53], [-6.489, 3.781, 7.552], [3.256, 5.602, 8.08], [0.031, 5.593, 8.114], [-0.02, 0.003, 8.126], [-3.216, 5.595, 8.162], [-1.635, 2.809, 8.166], [-4.895, 2.774, 8.177], [1.612, 2.829, 8.298], [3.354, 5.545, 9.998], [0.108, 5.537, 10.05], [6.432, 5.594, 10.078], [-3.088, 5.557, 10.119], [-1.719, 2.845, 10.112], [-5.009, 2.698, 10.133], [1.594, 2.878, 10.319], [-1.423, 6.554, 10.679], [-3.419, 3.685, 10.739], [3.382, 3.755, 10.759], [-1.635, 0.993, 10.754], [-6.585, 3.762, 10.764], [1.763, 6.357, 10.793], [-0.177, 3.811, 10.914], [-5.501, 2.211, 12.79], [-2.539, 5.309, 12.78], [-1.888, 0.986, 12.809], [4.06, 3.761, 12.783], [2.18, 6.328, 12.824], [6.02, 5.23, 12.884], [-5.351, 5.13, 12.888], [-3.846, 3.634, 12.865], [-0.807, 6.538, 12.857], [-6.81, 3.739, 12.896], [-1.026, 3.903, 12.928], [-0.082, 2.275, 13.014], [-2.496, 5.23, 14.89], [-5.157, 4.997, 14.941], [-5.694, 2.363, 14.919], [0.327, 5.222, 14.981], [-1.853, 7.838, 14.952], [-2.911, 2.456, 14.982], [3.404, 4.933, 15.026], [-1.594, 0.925, 15.029], [2.079, 6.439, 15.064], [-1.199, 3.696, 15.05], [1.635, 3.708, 15.067], [0.168, 2.186, 15.156], [-1.967, 7.873, 17.26], [-5.205, 5.071, 17.251], [-1.074, 3.582, 17.221], [2.181, 6.376, 17.227], [-2.395, 5.1, 17.195], [-5.618, 2.276, 17.158], [-0.644, 6.358, 17.164], [-3.89, 3.56, 17.208], [1.564, 3.782, 17.177], [-1.646, 1.004, 17.183], [1.172, 0.98, 17.211], [4.4, 3.813, 17.23], [-1.152, 3.661, 19.345], [2.095, 6.457, 19.421], [-1.873, 7.771, 19.412], [-5.101, 4.963, 19.402], [-1.572, 0.882, 19.383], [1.67, 3.681, 19.348], [0.178, 2.144, 19.416], [3.415, 4.94, 19.407], [-5.692, 2.374, 19.365], [-2.468, 5.19, 19.405], [0.353, 5.204, 19.371], [-2.885, 2.403, 19.352], [-1.951, 7.869, 21.677], [-5.183, 5.062, 21.634], [-1.046, 3.584, 21.579], [2.174, 6.358, 21.588], [-2.382, 5.078, 21.607], [-5.625, 2.266, 21.537], [-0.641, 6.357, 21.561], [-3.889, 3.541, 21.537], [1.603, 3.777, 21.542], [-1.641, 0.975, 21.548], [1.178, 0.983, 21.601], [4.431, 3.796, 21.564]]}, "structure_relaxed_in_r2scan": {"lattice_angstrom": [[6.478, 5.61, 0.0], [-8.097, 2.805, 0.0], [-0.718, 2.489, 39.362]], "species": ["N", "N", "Mo", "Mo", "N", "Mo", "Mo", "N", "Mo", "Mo", "Mo", "Mo", "Mo", "Mo", "N", "Mo", "Mo", "Mo", "Mo", "N", "N", "N", "N", "Mo", "O", "Zn", "O", "O", "Zn", "O", "Zn", "Zn", "Zn", "O", "Zn", "Zn", "O", "O", "O", "O", "O", "Zn", "Zn", "O", "Zn", "Zn", "O", "O", "O", "O", "Zn", "Zn", "Zn", "Zn", "Zn", "Zn", "Zn", "Zn", "Zn", "Zn", "O", "O", "O", "O", "O", "O", "O", "Zn", "Zn", "Zn", "Zn", "Zn", "Zn", "Zn", "O", "O", "O", "O", "O", "O", "O", "Zn", "Zn", "Zn", "Zn", "Zn", "Zn", "Zn", "O", "O", "O", "O", "O", "O", "O", "Zn", "Zn", "Zn", "Zn", "Zn", "Zn", "Zn", "O", "O", "O", "O", "O", "O", "O", "Zn", "Zn", "Zn", "Zn", "Zn", "Zn", "Zn", "O", "O", "O", "O", "O", "O", "O", "Zn", "Zn", "Zn", "Zn", "Zn", "Zn", "Zn", "O", "O", "O", "O", "O", "O", "O", "Zn", "Zn", "Zn", "Zn", "Zn", "Zn", "Zn", "O", "O", "O", "O", "O", "O", "O", "N", "N", "Mo", "Mo", "Mo", "N", "N", "Mo", "Mo", "Mo", "Mo", "N", "Mo", "Mo", "Mo", "Mo", "Mo", "Mo", "Mo", "N", "N", "N", "N", "Mo", "N", "N", "Mo", "Mo", "N", "N", "Mo", "Mo", "Mo", "Mo", "Mo", "Mo", "N", "N", "Mo", "Mo", "N", "N", "Mo", "Mo", "Mo", "Mo", "Mo", "Mo", "N", "N", "Mo", "Mo", "N", "N", "Mo", "Mo", "Mo", "Mo", "Mo", "Mo"], "cartesian_positions_angstrom": [[-5.805, 4.035, -15.694], [-0.585, 1.232, -15.684], [-0.836, 8.145, -15.652], [-4.119, 5.264, -15.587], [-2.626, 6.914, -15.59], [4.105, 5.649, -15.624], [0.923, 2.732, -15.652], [2.676, 4.016, -15.56], [1.303, 5.515, -15.472], [-4.515, 2.491, -15.531], [-1.876, 2.749, -15.462], [-1.309, 5.364, -15.538], [-2.656, 7.111, -13.589], [-3.263, 1.118, -13.47], [1.227, 2.6, -13.558], [0.109, 7.065, -13.406], [2.943, 4.015, -13.331], [-3.184, 4.252, -13.452], [-0.299, 3.888, -13.478], [1.372, 5.445, -13.47], [-1.814, 2.547, -13.281], [-4.69, 2.79, -13.397], [-1.426, 5.56, -13.232], [-6.075, 3.924, -12.622], [-1.398, 8.305, -12.495], [-3.48, 5.668, -11.018], [-0.044, 3.812, -11.153], [-3.181, 3.788, -10.199], [3.301, 5.537, -10.972], [-6.425, 3.821, -10.446], [-1.72, 8.374, -10.558], [-0.077, 5.764, -10.874], [-1.681, 2.743, -11.014], [1.612, 6.443, -10.092], [-4.699, 2.672, -10.606], [1.771, 3.149, -10.857], [3.284, 3.843, -9.895], [-1.659, 1.007, -10.125], [-1.741, 6.471, -10.139], [-1.624, 2.834, -7.534], [-4.851, 2.845, -7.637], [1.643, 6.525, -8.128], [3.281, 3.784, -7.986], [1.615, 2.787, -7.539], [-1.658, 0.964, -8.157], [-1.657, 6.524, -8.176], [-0.013, 5.631, -7.519], [-8.072, 2.834, -7.634], [-3.215, 5.594, -7.448], [3.249, 5.664, -7.432], [-6.455, 3.768, -8.244], [-3.204, 3.8, -8.219], [-0.005, 3.753, -7.804], [-4.861, 2.817, -5.609], [-3.225, 5.605, -5.482], [-1.65, 2.793, -5.5], [-0.001, 5.654, -5.497], [0.012, 0.008, -5.607], [1.631, 2.782, -5.498], [3.246, 5.631, -5.465], [-6.475, 3.724, -4.93], [3.234, 3.74, -4.911], [-3.26, 3.727, -4.914], [-1.62, 6.577, -4.915], [-1.584, 0.931, -4.912], [-0.002, 3.752, -4.949], [1.618, 6.577, -4.914], [-6.478, 3.74, -2.929], [3.239, 3.74, -2.929], [-3.239, 3.74, -2.929], [-1.619, 6.545, -2.929], [-1.619, 0.935, -2.929], [0.0, 3.74, -2.929], [1.619, 6.545, -2.929], [-4.858, 2.805, -2.296], [-3.239, 5.61, -2.296], [-1.619, 2.805, -2.296], [0.0, 5.61, -2.296], [0.0, 0.0, -2.296], [1.619, 2.805, -2.296], [3.239, 5.61, -2.296], [-4.858, 2.805, -0.316], [-3.239, 5.61, -0.316], [-1.619, 2.805, -0.316], [0.0, 5.61, -0.316], [0.0, 0.0, -0.316], [1.619, 2.805, -0.316], [3.239, 5.61, -0.316], [-6.478, 3.74, 0.316], [3.239, 3.74, 0.316], [-3.239, 3.74, 0.316], [-1.619, 6.545, 0.316], [-1.619, 0.935, 0.316], [0.0, 3.74, 0.316], [1.619, 6.545, 0.316], [-6.478, 3.74, 2.296], [3.239, 3.74, 2.296], [-3.239, 3.74, 2.296], [-1.619, 6.545, 2.296], [-1.619, 0.935, 2.296], [0.0, 3.74, 2.296], [1.619, 6.545, 2.296], [-4.858, 2.805, 2.929], [-3.239, 5.61, 2.929], [-1.619, 2.805, 2.929], [0.0, 5.61, 2.929], [0.0, 0.0, 2.929], [1.619, 2.805, 2.929], [3.239, 5.61, 2.929], [-4.87, 2.816, 4.904], [-3.238, 5.612, 4.908], [-1.624, 2.816, 4.9], [-0.0, 5.602, 4.903], [0.014, 0.007, 4.905], [1.622, 2.806, 4.901], [3.245, 5.598, 4.903], [-6.477, 3.755, 5.574], [3.238, 3.731, 5.557], [-3.246, 3.739, 5.544], [-1.615, 6.548, 5.53], [-1.616, 0.942, 5.512], [0.002, 3.733, 5.547], [1.624, 6.547, 5.505], [1.638, 6.546, 7.466], [-1.614, 0.961, 7.472], [-1.602, 6.554, 7.502], [-3.272, 3.73, 7.516], [0.016, 3.718, 7.519], [3.242, 3.71, 7.536], [-6.491, 3.796, 7.557], [3.259, 5.609, 8.084], [0.028, 5.603, 8.097], [-0.018, 0.015, 8.127], [-3.208, 5.598, 8.142], [-1.631, 2.82, 8.152], [-4.896, 2.785, 8.152], [1.62, 2.844, 8.278], [3.342, 5.556, 10.036], [0.102, 5.568, 10.044], [6.422, 5.631, 10.092], [-3.112, 5.554, 10.114], [-1.728, 2.861, 10.111], [-5.012, 2.715, 10.116], [1.643, 2.908, 10.31], [-1.453, 6.567, 10.665], [-3.428, 3.688, 10.726], [3.421, 3.754, 10.755], [-1.643, 1.019, 10.749], [-6.585, 3.796, 10.743], [1.741, 6.4, 10.751], [-0.145, 3.809, 10.866], [-5.654, 2.203, 12.762], [-2.553, 5.118, 12.832], [-1.948, 0.997, 12.814], [4.094, 3.797, 12.887], [2.153, 6.356, 12.84], [5.87, 5.154, 12.873], [-5.405, 5.211, 12.917], [-3.964, 3.598, 12.866], [-0.839, 6.576, 12.808], [-6.794, 3.861, 12.922], [-0.922, 4.005, 12.861], [-0.194, 2.227, 12.997], [-2.617, 5.263, 14.974], [-5.237, 5.035, 14.968], [-5.904, 2.389, 14.954], [0.235, 5.216, 14.891], [-2.02, 7.814, 14.902], [-3.08, 2.466, 14.963], [3.265, 4.968, 15.021], [-1.707, 0.956, 15.022], [1.931, 6.494, 14.978], [-1.337, 3.712, 14.983], [1.557, 3.724, 15.114], [0.056, 2.211, 15.135], [-2.1, 7.895, 17.268], [-5.354, 5.103, 17.268], [-1.186, 3.585, 17.193], [2.074, 6.415, 17.24], [-2.475, 5.143, 17.184], [-5.72, 2.325, 17.118], [-0.754, 6.406, 17.068], [-4.009, 3.601, 17.14], [1.411, 3.816, 17.191], [-1.744, 1.048, 17.153], [1.042, 1.012, 17.295], [4.273, 3.84, 17.252], [-1.305, 3.716, 19.303], [1.95, 6.509, 19.367], [-2.002, 7.801, 19.369], [-5.231, 5.006, 19.37], [-1.674, 0.934, 19.426], [1.564, 3.743, 19.41], [0.042, 2.215, 19.437], [3.286, 5.002, 19.477], [-5.825, 2.433, 19.407], [-2.63, 5.236, 19.398], [0.206, 5.238, 19.348], [-3.017, 2.43, 19.312], [-2.126, 7.929, 21.671], [-5.359, 5.112, 21.658], [-1.184, 3.656, 21.604], [2.016, 6.419, 21.609], [-2.507, 5.155, 21.596], [-5.751, 2.343, 21.492], [-0.779, 6.434, 21.503], [-4.023, 3.611, 21.454], [1.447, 3.873, 21.552], [-1.803, 1.067, 21.556], [1.023, 1.043, 21.706], [4.27, 3.85, 21.674]]}}], "notes_on_the_results": {"notes": ["in cell 1 the two interfaces together hold much more O than the semiconductor's formula gives, as the search could add and remove atoms; a real contact with less O to draw on could have another barrier", "at electron barriers under 0.37 eV the Fermi level is inside r²SCAN's own conduction band, whose electrons may hold the barrier up", "a negative interface energy may mean that the two crystals gain by reacting, or may come from where a free chemical potential was put in its range. The barrier is that of the arrangements found, and another search could give a different one", "the search could add or remove atoms at the chemical potentials given, as if from a reservoir, and the interface energy includes what that gained; had the two crystals been their only source, with pure elements left over, the same cells would give 1.52 J/m², or less if those elements reacted in turn", "the learned potential has this contact's own cell up to 4% from r²SCAN's, so its choice of cells, and the strain energy that the interface energy rests on, are less sure"]}, "run_times": ["structure search with the learned potential PET-MAD, 3 runs (170 to 211 atoms): 717 to 829 s each on 16 vCPUs (AMD EPYC).", "r²SCAN relaxation in our DFT code, 2 runs (170 to 211 atoms): 448 to 1,659 s each on 16 vCPUs (Intel Xeon).", "r²SCAN single point in our DFT code (170 atoms): 1,560 s on 16 vCPUs (Intel Xeon).", "r²SCAN single point in our DFT code (211 atoms): 333 s on 16 vCPUs (Intel Xeon)."]}